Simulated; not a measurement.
{"formula": "SmRh2", "space_group": "Fd-3m", "property": "relaxed structure and ground state", "method": {"name": "vdW-DF3-opt2", "program": "VASP 6.6.1", "in_general": "The crystal is relaxed with density functional theory in VASP, a plane-wave PAW code, using vdW-DF3-opt2, a nonlocal van der Waals functional, with spin. DFT starts from a learned potential's guess (PET-MAD or PET-OMat) where that lies near the starting structure, and from the starting structure too where the guess goes far. A few collinear magnetic orders are tried wherever a moment survives, and the relaxation keeps the starting symmetry unless such an order lowers it. All this is at 0 K, for perfectly ordered crystals, without zero-point energy, spin–orbit coupling or a Hubbard U. VASP gives the energies, forces and stresses, and our own optimiser moves the atoms and the cell, with the stress corrected for the finite cutoff.", "caveats": ["Holding 4f in the core can leave false steps in formation energy against La and Lu, which keep it in the valence. We haven't measured them in vdW-DF3-opt2. A frozen 4f shell overstates the lanthanides' contraction. In our r²SCAN tests against measured cells, insulators' volumes were typically 2% too large with Pr or Nd and 1 to 2% too small with Dy to Tm, against 0.5% too large with Y, La or Lu.", "Our PAW files hold the 4f electrons of Sm in the core, as those of a trivalent ion, so its 4f moments and levels are left out unless a method treats that shell by name."]}, "notes": ["Sm is calculated as trivalent, with its 4f electrons held in the core, so their moment and levels are left out.", "Holding 4f in the core can leave false steps in formation energy against La and Lu, which keep it in the valence. We haven't measured them in vdW-DF3-opt2. A frozen 4f shell overstates the lanthanides' contraction. In our r²SCAN tests against measured cells, insulators' volumes were typically 2% too large with Pr or Nd and 1 to 2% too small with Dy to Tm, against 0.5% too large with Y, La or Lu."], "values": {"volume_Å3_per_atom": 17.89, "density_g_per_cm3": 11.02, "formation_energy_eV_per_atom": -0.709, "band_gap_eV": 0.0, "magnetic_order_without_4f_moments": "none"}, "structure": {"origin_choice": 2, "cell": {"a": 7.544}, "sites": [["Sm", "8a", 0.125, 0.125, 0.125], ["Rh", "16d", 0.5, 0.5, 0.5]], "relaxed_in": "vdW-DF3-opt2", "starting_structure": "a measured one from the Crystallography Open Database", "before_relaxation": {"space_group": "Fd-3m", "origin_choice": 2, "cell": {"a": 7.54}, "sites": [["Sm", "8a", 0.125, 0.125, 0.125], ["Rh", "16d", 0.5, 0.5, 0.5]]}}, "measured": ["Measured at an unlisted temperature: a = 7.540 Å (Zeitschrift für Metallkunde 64, 197, 1973; COD 1538084). The relaxed volume is 0.2% larger."], "notes_on_the_results": {"notes": ["Relaxed SmRh₂: space group Fd-3m, 6 atoms in the primitive cell, 17.89 Å³ per atom, 11.02 g/cm³", "Neighbours: Sm has 12 Rh at 3.13 Å and 4 Sm at 3.27 Å. Rh has 6 Rh at 2.67 Å and 6 Sm at 3.13 Å [icosahedron].", "Formation energy: −0.709 eV per atom, from rhombohedral Sm (space group R-3m) and fcc Rh (space group Fm-3m).", "Magnetism: no moments. No lower state came from starting with parallel spins. Sm's 4f moment is left out, since its 4f electrons are held in the core.", "Band gap (vdW-DF3-opt2): none, so it is a metal. The density of states at the Fermi level, averaged over about 0.1 eV, is 0.47 per eV per atom."]}, "run_times": {"this_calculation": ["The learned potential PET-OMat, first guess at the structure, which DFT may not use (6 atoms): 7 s on 4 vCPUs (AMD EPYC).", "VASP, vdW-DF3-opt2 single point, 4 runs (6 atoms): from 20 s (6×6×6 k-mesh, light settings) to 43 s (432 k-points) on 16 vCPUs (AMD EPYC), summing to 2.0 min.", "The learned potential PET-OMat, finite-difference Hessian to precondition DFT's relaxation (6 atoms): 7 s on 4 vCPUs (AMD EPYC).", "VASP, vdW-DF3-opt2 relaxation (6 atoms, 6×6×6 k-mesh, 3 steps): 96 s on 16 vCPUs (AMD EPYC).", "VASP, vdW-DF3-opt2 single point with band energies (6 atoms, 432 k-points, bands at 45 k-points): 60 s on 16 vCPUs (AMD EPYC).", "Together these used 74 vCPU-minutes."]}}